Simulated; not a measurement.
{"formula": "Sr3CoPtO6", "space_group": "C2/c", "property": "electric field gradients and quadrupole couplings", "method": {"name": "r²SCAN+U (U = 2.3 eV on Co)", "program": "dft", "known_error": "In our tests on 74 crystals, none a known magnet or with a U, 83 quadrupole couplings lay typically 10% from the measured ones, but small ones can be far off, and in four salts with nearly degenerate d orbitals Fe's Mössbauer splittings were mostly 1.6 to 3 times too large."}, "notes": ["The gradients are for atoms at rest. Vzz is the tensor's principal value of largest size. A coupling is the size of eQVzz/h, for the isotope's tabulated quadrupole moment Q (Stone, IAEA, INDC(NDS)-0833, 2021). A site's number counts its element's sites in the structure's order.", "Spin–orbit coupling is left out, which can move the gradients at and beside Pt. In our tests it moved some heavy elements' by next to nothing, and Bi's in Bi₂Se₃ by over half.", "The gradients are those of the magnetic state, whose order, uneven filling of the orbitals or slight distortion can give a site a gradient or an asymmetry that the structure's symmetry forbids. Where it makes a site's atoms differ, the largest is given. An NQR line leaves out the hyperfine field of that order, which would split it.", "The remaining notes are on the crystal's structure and ground state.", "In our tests on oxides, the gap in r²SCAN with a U missed measured ones by 0.5 eV on average, and was about as often too wide as too narrow.", "r²SCAN+U can choose the wrong magnetic order, or give one to a crystal that really has none.", "With a U, an order of the d orbitals can distort a crystal far more than it really does."], "caution": "The crystal's structure or ground state is in some doubt; see the notes after the results.", "values": {"sites": {"Sr1": {"Vzz_1e21_V_per_m2": 3.37, "asymmetry": 0.24, "isotope": "87Sr", "quadrupole_coupling_size_MHz": 24.8, "highest_NQR_line_MHz": 4.12}, "Sr2": {"Vzz_1e21_V_per_m2": 3.8, "asymmetry": 0.1, "isotope": "87Sr", "quadrupole_coupling_size_MHz": 28.0, "highest_NQR_line_MHz": 4.67}, "Co": {"Vzz_1e21_V_per_m2": -5.84, "asymmetry": 0.01, "Vzz_axis": "at 57° to its shortest bond (to O)", "isotope": "59Co", "quadrupole_coupling_size_MHz": 59.3, "highest_NQR_line_MHz": 12.7}, "Pt": {"Vzz_1e21_V_per_m2": null}, "O1": {"Vzz_1e21_V_per_m2": 9.93, "asymmetry": 0.41, "isotope": "17O", "quadrupole_coupling_size_MHz": 6.15, "highest_NQR_line_MHz": 1.79}, "O2": {"Vzz_1e21_V_per_m2": 10.3, "asymmetry": 0.44, "isotope": "17O", "quadrupole_coupling_size_MHz": 6.38, "highest_NQR_line_MHz": 1.85}, "O3": {"Vzz_1e21_V_per_m2": 10.1, "asymmetry": 0.41, "isotope": "17O", "quadrupole_coupling_size_MHz": 6.27, "highest_NQR_line_MHz": 1.82}}}, "structure": {"cell": {"a": 9.334, "b": 9.603, "c": 6.679, "beta": 92.2}, "sites": [["Sr", "4e", 0, 0.1129, 0.25], ["Sr", "8f", 0.1836, 0.4312, 0.3859], ["Co", "4e", 0, 0.746, 0.25], ["Pt", "4c", 0.25, 0.25, 0], ["O", "8f", 0.0589, 0.3453, 0.0355], ["O", "8f", 0.1269, 0.0873, 0.9058], ["O", "8f", 0.2234, 0.3158, 0.7131]], "relaxed_in": "r²SCAN+U (U = 2.3 eV on Co)", "starting_structure": "a calculated one from the Materials Cloud three-dimensional crystals database, as copied in the data set Massive Atomic Diversity"}, "ground_state": {"method": "r²SCAN+U", "program": "dft", "energy_above_hull_meV_per_atom": 0, "magnetic_order": "ferromagnetic", "kind_of_order_is_decided_in_this_method": false}, "notes_on_the_results": {"notes": ["In 10²¹ V/m², Vzz comes out as +1.4 (asymmetry 0.52) at Pt. That isn't given as a value, since it's what is left of large parts that cancel, on which our codes have disagreed.", "By Löwdin's projections, Co's d orbitals hold 7.24 electrons, and dxy + dx²−y² − (dxz + dyz)/2 − dz² is −0.12, with z along the axis of Vzz. These counts move charge from anions to cations, so they compare only between sites with like neighbours, and to about 0.03 electron. A positive imbalance makes Vzz more positive, but uneven p orbitals, which aren't counted, often outweigh it.", "The remaining notes are on the crystal's structure and ground state.", "The crystal's relaxation began in space group R-3c with 22 atoms in the primitive cell, and didn't keep that symmetry.", "The magnetic order is undecided, since the lowest states are too close to rank with confidence.", "The gap depends on the order: in r²SCAN+U and on the same k-points, another state, with opposed spins and no net moment, has a gap that is 0.17 eV wider.", "The electrons with a U may settle in several states, and this is the lowest that a search found in this cell."]}, "run_times": {"this_property": ["r²SCAN+U single point with electric field gradients (22 atoms, 128 k-points, spin-polarised): 32 s on 16 vCPUs (AMD EPYC).", "r²SCAN+U single point (22 atoms, 128 k-points, spin-polarised): 51 s on 16 vCPUs (AMD EPYC).", "Together these used 22 vCPU-minutes."]}}